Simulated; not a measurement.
{"material": "amorphous In₆₈Zn₃₂ oxide", "nominal_atomic_percent": {"In": 29.06, "O": 57.26, "Zn": 13.68}, "how_its_cells_were_made": "The learned potential PET-MAD-S 1.6 cooled 6 melts of about 102 atoms (starting temperature 3100 to 3400 K) at 69 to 210 K/ps, with its pressure corrected to DFT's, to 45% of their starting temperature, and then to 300 K in a few ps. VASP, in r²SCAN+rVV10 without spin, then relaxed each glass's atoms and volume at 0 K. Springs kept the hot anions from pairing. So fast a quench leaves more disorder than a real glass has, and the composition may really crystallise or unmix.", "cell": "Number 5 of 6. One cell's values scatter about the glass's.", "atoms_in_the_cell": {"In": 28, "O": 56, "Zn": 14}, "structure": {"method": "A learned potential's quench, last relaxed in r²SCAN+rVV10 by our DFT code.", "cubic_cell_side_angstrom": 10.887, "positions_angstrom": {"In": [[10.58, 5.07, 0.37], [3.52, 0.57, 7.85], [3.81, 1.22, 0.28], [4.28, 7.03, 6.62], [9.43, 2.13, 1.41], [6.65, 0.11, 10.34], [7.33, 8.06, 4.24], [0.44, 1.75, 6.3], [7.09, 8.28, 7.68], [8.5, 1.99, 4.97], [2.02, 6.58, 9.69], [1.12, 9.98, 0.73], [1.07, 2.75, 9.6], [6.3, 3.72, 10.5], [5.44, 0.38, 4.95], [7.78, 5.27, 2.47], [1.14, 6.32, 6.16], [2.68, 9.73, 5.33], [3.24, 3.98, 7.24], [4.93, 9.65, 2.16], [7.54, 7.54, 0.23], [4.15, 8.9, 10.01], [0.76, 4.01, 3.84], [10.19, 9.16, 5.32], [4.85, 6.28, 1.78], [4.06, 4.18, 4.16], [2.01, 7.38, 3.18], [6.2, 2.91, 7.3]], "O": [[2.73, 7.61, 5.4], [2.66, 5.96, 7.73], [3.02, 5.21, 2.56], [3.98, 7.89, 2.77], [5.66, 0.66, 1.27], [5.18, 7.71, 8.41], [0.23, 10.33, 9.79], [6.96, 2.28, 9.15], [1.47, 1.9, 4.33], [9.12, 6.28, 1.21], [3.8, 6.8, 10.77], [8.11, 1.39, 3.0], [8.1, 7.14, 9.07], [2.27, 4.41, 5.29], [3.2, 10.06, 0.78], [0.11, 8.2, 7.0], [5.93, 9.0, 0.24], [8.53, 0.91, 10.82], [4.68, 3.17, 0.73], [6.28, 5.76, 0.13], [4.77, 4.99, 6.01], [0.53, 6.2, 4.09], [7.59, 3.46, 1.35], [5.8, 4.93, 3.26], [4.43, 10.1, 6.44], [10.5, 3.84, 2.12], [2.35, 2.05, 1.57], [0.93, 8.02, 1.48], [6.51, 9.93, 3.6], [1.06, 9.42, 4.08], [10.08, 3.16, 10.34], [7.51, 3.77, 5.96], [2.41, 8.56, 8.99], [0.01, 6.61, 9.91], [8.26, 5.97, 4.4], [10.03, 0.41, 5.11], [6.98, 1.1, 6.15], [4.78, 0.02, 9.42], [10.13, 3.28, 5.12], [8.23, 9.17, 6.16], [2.54, 1.39, 9.54], [4.9, 2.24, 3.82], [6.77, 7.25, 2.31], [8.74, 9.15, 0.89], [9.18, 8.78, 3.53], [1.69, 10.88, 6.87], [5.09, 4.28, 8.68], [1.4, 3.06, 7.61], [10.65, 0.35, 1.8], [9.6, 1.45, 7.56], [3.76, 10.65, 3.74], [10.35, 5.53, 7.09], [1.72, 4.53, 10.59], [7.76, 10.02, 8.81], [6.24, 7.31, 5.89], [4.3, 2.19, 6.8]], "Zn": [[6.54, 5.36, 5.21], [8.35, 10.34, 2.51], [5.1, 6.05, 9.44], [9.31, 10.06, 10.16], [0.94, 9.53, 8.2], [8.92, 2.03, 9.21], [2.88, 3.89, 1.13], [9.97, 7.91, 1.98], [8.37, 0.02, 7.14], [9.19, 4.9, 5.79], [0.43, 0.42, 3.56], [9.85, 6.89, 8.32], [6.21, 2.28, 2.29], [3.06, 1.5, 3.26]]}}, "density": {"method": "The volume that VASP's r²SCAN+rVV10 gave after the learned potential's quench.", "known_error": "It was 4% from the measured density (root mean square) in 45 oxide glasses and dense films.", "g_per_cm3": 6.47}, "thermal_conductivity": {"method": "Calculated by the harmonic theory of Allen and Feldman, in r²SCAN+rVV10 without spin, by our plane-wave PAW DFT code. That relaxed the cell's atoms again at its volume, to 0.003 eV/Å, and found its force constants by perturbation theory, at 500 eV and Γ. They were interpolated to 4×4×4 wavevectors, with the long-ranged forces of the Born charges. A mode's diffusivity sums its couplings to the others by the heat flux, and we gave that sum's delta function a Gaussian's standard deviation of 1 meV, which is four spacings of the lower half of the modes. The modes have Bose–Einstein statistics, and the structure is frozen at every temperature. Anharmonicity, the long free paths of sound waves, any electrons' heat and a film's interfaces are left out.", "known_error": "It usually reads low, and it failed its check on films. For about 55 bulk oxide glasses at room temperature, it gave a median 0.8 of the measured value, and 0.65 to 1.1 for eight in ten. About a quarter of those were measured as diffusivities, which we multiplied by our own heat capacities. For 19 oxide and nitride films the median was 0.8 too, but that range was 0.5 to 1.6, and it predicted the changes between one laboratory's films no better than assuming none. In–Zn and In–Ga–Zn oxides read 0.45 to 0.75, and no oxide of Hf or Zr could be checked. Other temperatures are nearly unchecked, and the cold values can be much lower still, as Si₃N₄'s was at 100 K.", "at_300_k_w_per_m_k": 0.752, "along_x_y_and_z_at_300_k_w_per_m_k": [0.825, 0.708, 0.724], "by_temperature_w_per_m_k": {"100 K": 0.444, "150 K": 0.569, "200 K": 0.654, "250 K": 0.713, "300 K": 0.752, "400 K": 0.8, "500 K": 0.825, "600 K": 0.84}}, "dielectric_response": {"method": "Perturbation theory in r²SCAN+rVV10 by our DFT code, on a shifted 2×2×2 mesh, with the ions' part from the harmonic modes at Γ. One soft mode can dominate that part in a cell.", "known_error": "These weren't themselves checked against measurements. In 356 oxide cells both constants were a median 2% above those of a method in VASP, whose static constant erred by about 25% against measured oxides. That one was 1.6 to 1.8 times too high for five of nine films with much La or Zr, and only 0.4 to 0.6 of the four highest measured constants, those of Nb₂O₅, SrTa₂O₆, LaLuO₃ and a bismuth borate.", "electronic_dielectric_constant": 4.5, "static_dielectric_constant": 13.8, "mean_born_charges_e": {"In": 3.21, "O": -2.13, "Zn": 2.1}}, "notes_on_the_results": {"remarks": ["1 of the 6 melts showed Bragg peaks at first, and ended amorphous only when cooled again, faster."]}, "run_times": ["r²SCAN+rVV10 relaxation, perturbation theory with a field and Allen–Feldman sums in our DFT code (98 atoms): 751 s on 16 vCPUs (AMD EPYC)."]}